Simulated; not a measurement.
{"title": "F₂ breaking the last Ge–Si back bond of (*Si)GeF₃, on Si(111), with one H on each top Si atom", "sort": "cleavage of the last back bond", "process": "chemical etching, by neutral molecules or atoms in a vacuum, with no ions, light or solvent", "equation": "(*Si)GeF₃ + F₂(g) → *SiF + GeF₄(g)", "notation": "A star marks an atom that is bound to the rest of the solid, a dot a dangling bond, and (g) one molecule or atom in the gas.", "surface": "Si(111), with one H on each top Si atom. In place of one H, a further Ge atom with F, F and F was bound to the surface.", "molecules": ["F₂, fluorine"], "series": [{"series": "A molecule breaks one of a surface atom's bonds (the proton's relay: none; the surface: Si(111), with one H on each top Si atom; the site: 1; the bond: to *Si (a back bond); the atom's end groups: F₃; the atom's bonds to the solid: 1; the added atom: Ge)", "what_changes": "the etchant", "here": "F₂"}, {"series": "A molecule breaks one of a surface atom's bonds (the etchant: X₂; the proton's relay: none; the surface: Si(111), with one H on each top Si atom; the site: 1; the bond: to *Si (a back bond); the atom's end groups: X₃; the atom's bonds to the solid: 1; the added atom: Ge)", "what_changes": "the halogen X", "here": "F"}], "method": {"slab": "The slab was cut from the bulk crystal, with 3 bilayers and an H-capped back. The lowest bilayer and its H are held. For this record DFT relaxed all but the 27 held atoms of the slab's 75 (GeSi₅₄H₁₇F₃), in a periodic cell of 11.53 by 11.53 Å at 120° (1.15 nm²) that is 25 Å high.", "dft": "Plane-wave PAW DFT, with a cutoff of 570 eV (around which the plane waves fade out), a 2×2 mesh of k-points shifted from Γ by 0.5 and 0.5 of a step, Gaussian smearing of 0.01 eV and a dipole correction. Each gas is one molecule in a box, at the same cutoff. Structures were converged on r²SCAN+rVV10's own forces, to 0.03 eV/Å unless a doubt says otherwise, by our optimiser, in which a learned potential only chooses the next point. Each energy is then a single point with a search for lower electronic states, magnetic ones included. The values in HSE06-D3(BJ), rev-vdW-DF2, RPBE and ωB97M-V are such single points on r²SCAN+rVV10's structures, and not those methods' own minima or saddles. RPBE has no dispersion term, so can put a state that dispersion binds, as it does a large adsorbed molecule, far too high.", "search": "Paths were searched with the potential PET-MAD (PET-MAD-S 1.6, learned from r²SCAN without spin), with D3(BJ) added. From 1 choice of reacting atoms it relaxed 80 poses with the bonds half made, tried to climb from 16 of them to saddles, and drove the bonds from 26 other starts, and found 0 paths. A path, or another reaction altogether, may exist. Beside those counts, a second search from 40 new starts, with another learned potential, offered DFT no further path. Paths that begin after some other reaction were refused. That was so for 1 of the first search's tries, so another reaction may come first. The lowest product was also sought by a second search, from new starts. In a further try DFT led the etchant to the bond along 1 open line, which PET-MAD had helped to choose. On a line, one of the etchant's atoms was held near points 0.2 Å apart while the rest relaxed roughly, and was then let go. Saddles were sought freely from the humps of any line that ended as asked. Of 1 start, none gave the step's new bonds with no other change, and 1 took the etchant to another atom or bond.", "zero_point_terms": "They are harmonic, from the vibrations of 10 atoms at and around the reacting bonds, with all the others held.", "warnings": "The optimiser's points go through the program's interface for dynamics, which can warn of a trajectory's energy whenever the search jumps to an unrelated structure. A real change of electronic state at a given structure shows against its single point, and is then listed as a doubt."}, "known_errors": ["Where 17 saddles from the same search were set against experiments, mostly for small molecules on silicon and metals, r²SCAN+rVV10's energy from the gas was off by 0.38 eV on average (70% of their mean size), and too low in 16. Against seven measured activation energies of eliminations from silanes, halodisilanes and germanes in the gas, r²SCAN+rVV10 with zero-point terms was off by 0.18 eV on average (8%), and missed our mark on the changes between like reactions (0.28 eV off, or about 100% of their mean size). On those molecules ωB97M-V (7%) and CCSD(T) (5%) met our marks. The highest step of one atom's removal didn't predict the measured activation energies of eight whole etches of Si and SiO₂, and missed our mark. Three of those, all by halogens or their atoms, had a stage for which no path to a stable product was found, and the other five were off by 0.8 eV on average (about 80%).", "In a random 44 steps with a whole barrier, a harder search from another seed moved that by a mean 0.04 eV (3%), and lowered no highest saddle by over 0.05 eV, but in two it found only a barrier 0.3 or 0.5 eV (5 or 48%) higher. Of eight with a partial or stray path, it lowered one by 1.05 eV (75% of those barriers' mean). Of 11 with no barrier, it gave a saddle in one. ", "Energies are electronic ones, extrapolated to no smearing, with no zero-point, thermal or entropy terms and no spin–orbit coupling. They hold for this slab and coverage, and the slab's size wasn't varied for this case."], "doubts": ["In this step both of the molecule's halves form new bonds. A step in which one atom is taken and the rest escapes as a radical wasn't searched, and may be easier."], "reacting_bonds": {"mechanism_searched": "The reacting Ge atom gains F, and the Si atom from which it parts gains F.", "where_the_product's_search_began": "directly", "bonds_to_form": ["Ge72–F76", "Si46–F77"], "bonds_to_break": ["F76–F77", "Ge72–Si46"]}, "outcome": "No path for this step was found, so the barrier is unknown. The search ended thus: “The search with the potential found no path.” The product is the lowest that a separate search with the potential found, relaxed by DFT.", "values": [{"quantity": "barrier", "definition": "No path was found.", "eV": null}, {"quantity": "reaction energy", "definition": "The energy of the products apart less that of the reactants apart. It's negative where the step releases energy.", "eV": {"r²SCAN+rVV10": -6.34, "HSE06-D3(BJ)": -6.12, "rev-vdW-DF2": -5.95, "RPBE": -6.09, "ωB97M-V": -6.36}, "agreement": "The slab's 4 methods with dispersion agree on the sign, and span 0.41 eV, or 6% of r²SCAN+rVV10's value. RPBE, without dispersion, has the same sign as r²SCAN+rVV10.", "zero_point_term_to_add_eV": {"r²SCAN+rVV10": 0.06}}], "states": {"about": "All of these are r²SCAN+rVV10's, unless a key names another method. An atom's number is its place in the cell, and a bonded neighbour is any atom within about 1.3 times the sum of the covalent radii, which at a saddle can be a mere contact. Bader's charges are left out where their basins were doubtful, and on a slab with covalent bonds between like atoms, where their signs can mislead. Löwdin's are on another scale, and are too positive by the electrons that their orbitals miss, as their mean shows. A slab's gap and edges are those of the whole thin slab at its k-points, surface states and underside included, so they aren't the material's own. Those points omit Γ, so they can overstate even the slab's gap, and serve only to compare states. Where a molecule has no bound empty level, its LUMO is a state of its box. The dipole is the whole cell's, and is positive where its positive end is on top.", "in_order": [{"state": "the surface before the step", "is": "a minimum", "lengths_Å": {"Ge72–Si46": 2.37}, "bonded_neighbours_Å": {"Si46": "Si43 2.34, Si45 2.34, Si37 2.34, Ge72 2.37", "Ge72": "F75 1.72, F74 1.72, F73 1.72, Si46 2.37"}, "loewdin_charges_e": {"Si46": -0.01, "Ge72": 1.5, "mean of all atoms": 0.04}, "gap_eV": {"r²SCAN+rVV10": 1.42, "HSE06-D3(BJ)": 1.85}, "band_edges_from_the_vacuum_eV": {"r²SCAN+rVV10": {"highest_filled": -5.95, "lowest_empty": -4.53}, "HSE06-D3(BJ)": {"highest_filled": -6.21, "lowest_empty": -4.36}}, "dipole_e_Å": -0.57}, {"state": "the arriving gas", "is": "a molecule of F₂", "lengths_Å": {"F76–F77": 1.4}, "bonded_neighbours_Å": {"F76": "F77 1.40", "F77": "F76 1.40"}, "loewdin_charges_e": {"F76": 0.02, "F77": 0.02, "mean of all atoms": 0.02}, "homo_lumo_gap_eV": {"r²SCAN+rVV10": 4.73, "HSE06-D3(BJ)": 7.19}}, {"state": "the surface after the step", "is": "a minimum", "lengths_Å": {"Si46–F77": 1.62}, "bonded_neighbours_Å": {"Si46": "F77 1.62, Si45 2.35, Si37 2.35, Si43 2.35", "F77": "Si46 1.62"}, "loewdin_charges_e": {"Si46": 0.7, "F77": -0.48, "mean of all atoms": 0.04}, "gap_eV": {"r²SCAN+rVV10": 1.41, "HSE06-D3(BJ)": 1.84}, "band_edges_from_the_vacuum_eV": {"r²SCAN+rVV10": {"highest_filled": -5.23, "lowest_empty": -3.82}, "HSE06-D3(BJ)": {"highest_filled": -5.48, "lowest_empty": -3.64}}, "dipole_e_Å": -0.13}, {"state": "the leaving gas", "is": "a molecule of GeF₄", "lengths_Å": {"Ge72–F76": 1.69}, "bonded_neighbours_Å": {"Ge72": "F75 1.69, F73 1.69, F74 1.69, F76 1.69", "F76": "Ge72 1.69"}, "loewdin_charges_e": {"Ge72": 2.04, "F76": -0.45, "mean of all atoms": 0.05}, "homo_lumo_gap_eV": {"r²SCAN+rVV10": 8.29, "HSE06-D3(BJ)": 9.84}}]}, "structures": {"about": "Positions in Å of the reacting groups and the atoms that hold them, with the vacuum along +z. The minima and saddles are r²SCAN+rVV10's. The slab is periodic in its plane, so two bonded atoms may be printed a cell apart.", "the surface before the step": "Si37 5.80 5.56 13.76; Si43 1.89 5.57 13.76; Si45 3.84 2.18 13.76; Si46 3.84 4.44 14.40; Ge72 3.85 4.43 16.77; F73 2.55 3.55 17.48; F74 5.26 3.74 17.47; F75 3.75 5.99 17.49", "the surface after the step": "Si37 5.77 5.56 13.77; Si43 1.92 5.55 13.77; Si45 3.84 2.21 13.77; Si46 3.85 4.44 14.51; F77 3.85 4.44 16.12"}, "run_times": ["relaxations with the learned potential PET-MAD and D3(BJ) (75 atoms): 46 s on 8 vCPUs (AMD EPYC).", "r²SCAN+rVV10 relaxation, with the learned potential PET-MAD choosing the steps, 12 runs (72 to 77 atoms): 25 to 247 s each on 16 vCPUs (AMD EPYC, Intel Xeon).", "r²SCAN+rVV10 single point, with a search for lower electronic states, 12 runs (72 to 77 atoms): 47 to 338 s each on 16 vCPUs (AMD EPYC, Intel Xeon).", "search for the step's paths with the learned potential PET-MAD and D3(BJ), 2 runs (77 atoms): 1,332 to 2,468 s each on 16 vCPUs (AMD EPYC).", "starts for a second search with the learned potential PET-MAD and D3(BJ), 2 runs (77 atoms): 155 to 222 s each on 8 vCPUs (AMD EPYC).", "searches for saddles and their ends with a learned potential, and not DFT, 2 runs (77 atoms): 38 to 120 s each on one shared H100.", "search for the lowest product with the learned potential PET-MAD and D3(BJ), 2 runs (77 atoms): 54 to 249 s each on 16 vCPUs (AMD EPYC).", "r²SCAN+rVV10 relaxation of a molecule in the DFT code, with the learned potential PET-MAD choosing the steps, 3 runs (2 to 5 atoms): 16 to 26 s each on 8 vCPUs (AMD EPYC).", "r²SCAN+rVV10 single point of a molecule in the DFT code, with a search for lower electronic states, 3 runs (2 to 5 atoms): 15 to 18 s each on 8 vCPUs (AMD EPYC).", "first guesses at the step's saddles with the learned potential PET-MAD and D3(BJ) (77 atoms): 222 s on 16 vCPUs (AMD EPYC).", "relaxations with a learned potential, and not DFT (72 atoms): 13 s on one shared H100.", "checks of the proposed structures with the learned potential PET-MAD and D3(BJ) (77 atoms): 20 s on 8 vCPUs (Intel Xeon).", "rev-vdW-DF2 single point of a molecule in the DFT code, with a search for lower electronic states, 2 runs (2 to 5 atoms): 8 to 19 s each on 8 vCPUs (AMD EPYC, Intel Xeon).", "RPBE single point of a molecule in the DFT code, with a search for lower electronic states, 2 runs (2 to 5 atoms): 5 to 11 s each on 8 vCPUs (AMD EPYC).", "HSE06-D3(BJ) single point of a molecule in the DFT code, with a search for lower electronic states, 2 runs (2 to 5 atoms): 14 to 15 s each on 8 vCPUs (AMD EPYC).", "ωB97M-V single point of a molecule in the DFT code, with a search for lower electronic states, 2 runs (2 to 5 atoms): 33 to 44 s each on 8 vCPUs (AMD EPYC).", "rev-vdW-DF2 single point, with a search for lower electronic states, 5 runs (72 to 77 atoms): 60 to 189 s each on 16 vCPUs (AMD EPYC, Intel Xeon).", "RPBE single point, with a search for lower electronic states, 5 runs (72 to 77 atoms): 28 to 103 s each on 16 vCPUs (AMD EPYC, Intel Xeon).", "HSE06-D3(BJ) single point, with a search for lower electronic states, 2 runs (72 to 75 atoms): 13 to 14 s each on one H200.", "ωB97M-V single point, with a search for lower electronic states, 2 runs (72 to 75 atoms): 36 to 38 s each on one H200.", "r²SCAN+rVV10 force constants by finite differences in the DFT code, 5 runs (72 to 77 atoms): 202 to 880 s each on 16 vCPUs (AMD EPYC, Intel Xeon, Intel Xeon 6975P-C).", "r²SCAN+rVV10 force constants by finite differences in the DFT code, 2 runs (2 to 5 atoms): 20 to 125 s each on 8 vCPUs (AMD EPYC, Intel Xeon).", "r²SCAN+rVV10 search for saddles and their ends in the DFT code, with the learned potential PET-MAD choosing the steps (77 atoms): 7,047 s on 16 vCPUs (AMD EPYC).", "HSE06-D3(BJ) single point, with a search for lower electronic states, 3 runs (75 to 77 atoms): 529 to 775 s each on 16 vCPUs (AMD EPYC 9755, Intel Xeon, Intel Xeon 6975P-C).", "ωB97M-V single point, with a search for lower electronic states, 2 runs (75 to 77 atoms): 1,854 to 3,266 s each on 16 vCPUs (Intel Xeon).", "search for open lines to the bond with the learned potential PET-MAD and D3(BJ) (77 atoms): 312 s on 16 vCPUs (Intel Xeon).", "r²SCAN+rVV10 search for a direct attack in the DFT code, with the learned potential PET-MAD choosing the steps (77 atoms): 1,250 s on 16 vCPUs (Intel Xeon)."]}